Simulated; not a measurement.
{"formula": "PdF3", "space_group": "P321", "property": "Bader charges", "method": {"name": "r²SCAN, with Bader's analysis of the density", "program": "our DFT code", "known_error": "In our tests on over 100 crystals, our DFT code's and VASP's mean charges of an element differed by 0.01 e in the median, and by about 0.3 e at most, in perchlorates, where our DFT code's match a calculation with all the electrons."}, "notes": ["Sites are numbered by element in the order of the structure's list, and are given only where an element's atoms differ by 0.05 e or more.", "A Bader charge is not an oxidation state: in a salt it's usually smaller, and in an alloy it also counts how the atoms share the space.", "Our own script averages the atoms' charges, and gives any maximum of the density on a bond between two like atoms of a non-metal or metalloid to those atoms.", "Electrons between the atoms, as in an electride, count as an atom's unless the density has a maximum there.", "The remaining notes are on the crystal's structure and ground state.", "A real form can lie above another if it is made at high pressure or temperature. DFT can also misrank two forms, as r²SCAN puts rutile above anatase, and hcp Co above bcc.", "Without a U, r²SCAN can turn an insulating oxide or halide with moments into a metal.", "r²SCAN can give a metal moments that are too large, or that the real one lacks, and can choose the wrong order."], "caution": "The crystal's structure or ground state is in some doubt; see the notes after the results.", "values": {"mean_charges_e": {"Pd": 1.67, "F": -0.56}, "charges_of_unlike_sites_e": {"Pd1": 1.5, "Pd2": 1.75}, "mean_basin_volumes_Å3": {"Pd": 12.6, "F": 14.4}}, "structure": {"cell": {"a": 5.213, "c": 7.256}, "sites": [["Pd", "1a", 0, 0, 0], ["Pd", "2d", "1/3", "2/3", 0.3424], ["F", "3f", 0.6252, 0, 0.5], ["F", "6g", 0.0641, 0.3406, 0.1847]], "relaxed_in": "r²SCAN", "starting_structure": "a calculated one from the Materials Project"}, "ground_state": {"method": "r²SCAN", "program": "our DFT code", "energy_above_hull_meV_per_atom": 69, "magnetic_order": "ferrimagnetic"}, "notes_on_the_results": {"notes": ["The basins leave out 2% of the cell, where the density is under 0.001 electrons per bohr³.", "The remaining notes are on the crystal's structure and ground state.", "The crystal lies 69 meV per atom above another structure of this formula, one from our own calculations in space group R-3.", "The Pd ions lie on a symmetry axis and, by a rough count from the net moment, may have their d level partly filled. Uniform strains that split it led to no clearly lower state, but no run started from a Jahn–Teller distortion that alternates from ion to ion. So r²SCAN could have missed a gap that needs such a distortion, or an order of the orbitals or charges."]}, "run_times": {"this_property": ["Our DFT code, r²SCAN single point with Bader charges (12 atoms, 864 k-points, spin-polarised): 50 s on 16 vCPUs (AMD EPYC)."]}}